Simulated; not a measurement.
{"formula": "YAgSi2", "space_group": "Cmcm", "property": "optical response and colour of a metal", "method": {"name": "r²SCAN", "program": "dft", "known_error": "In our tests on 21 metals, its reflectance near 633 nm missed the measured one by 4 percentage points in the median, but by 19 to 28 in copper, TiN and AuAl₂, and in an earlier test by 38 in VN."}, "notes": ["The spectrum is that of independent particles, without local fields or spin–orbit coupling. The free electrons' damping isn't calculated, but taken as 0.1 eV. The transitions between bands are smeared by 0.1 eV, and their lifetimes, which would smooth peaks and dips, are left out.", "A reflectance is a flat surface's at normal incidence, and the colour is that of its mirror reflection in daylight. They and ε are means over polarisations. The film is free-standing and has that mean ε, and the sunlight is AM1.5G. The sphere is far smaller than the wavelength, and a value for a range is a mean over photon energy. The dip is the lowest clear local minimum from 390 to 750 nm, and its place is only rough.", "r²SCAN puts the filled d bands of Ag too high, so any transitions from them begin too low, in a true metal by some tenths of an eV.", "The lowest plasmon is taken as the first energy at which ε₁ rises through zero with an ε₂ under 2, or under 5 if that zero is sharp. The strongest peak of energy loss can lie far higher. Over 8 eV ε₁ often grazes zero, so the plasmon can be many eV wide, and another zero could have counted. Its energy hasn't been tested against measurement."], "structure": {"cell": {"a": 4.101, "b": 17.503, "c": 4.162}, "sites": [["Y", "4c", 0, 0.0952, 0.25], ["Ag", "4c", 0, 0.7514, 0.25], ["Si", "4c", 0, 0.3379, 0.25], ["Si", "4c", 0, 0.4683, 0.25]], "relaxed_in": "r²SCAN", "starting_structure": "a calculated one from the Alexandria database"}, "values": {"unscreened_plasma_energy_of_free_electrons_eV": 3.88, "least_unscreened_plasma_energy_over_polarisations_eV": 3.61, "polarisation_of_plasmon_and_onset": "along c", "lowest_plasmon_eV": 14.88, "interband_onset_eV": null, "reflectance_percent": {"450 nm": 50, "550 nm": 51, "633 nm": 52, "650 nm": 52}, "permittivity_at_633_nm": {"ε1": 1.4, "ε2": 19}, "dip_in_reflectance": {"wavelength_nm": 480, "reflectance_percent": 49}, "interband_ε2": {"0.5 eV": 44, "0.75 eV": 35, "1 eV": 41, "1.25 eV": 34, "1.5 eV": 23, "2 eV": 19, "3 eV": 16, "5 eV": 8.0}, "colour_CIELAB": {"L*": 77, "a*": 1, "b*": 2, "C*": 2}, "sunlight_absorbed_by_an_opaque_piece_percent": 42, "daylight_through_a_10_nm_film_percent": 24, "width_of_hyperbolic_range_eV": 0.0, "absorption_of_a_small_sphere_in_water_um2_per_um3": {"400 to 700 nm": 15, "700 to 1350 nm": 5.3}, "mean_interband_ε2_from_800_to_2500_nm": 35}, "ground_state": {"method": "r²SCAN", "program": "dft", "energy_above_hull_meV_per_atom": 13, "magnetic_order": "none"}, "notes_on_the_results": {"notes": ["The free electrons' plasma energy is 3.88 eV (3.7 along a, 3.6 along b and 4.3 along c). The plasmon is given for light polarised along c, where the crystal conducts best. That polarisation's ε₁ first rises through zero at 0.95 eV, but with an ε₂ of 31 that is too damped to count as a plasmon. The lowest zero that is sharp, or has little loss, is the plasmon at 14.88 eV.", "For light polarised along c, the ε₂ of the transitions between bands is already over 1 at 0.3 eV, the lowest energy that is looked at, so no onset is given. A clear window, in which it stays under 1 just above the plasmon, is looked for only where the plasmon lies under 5 eV.", "At 633 nm, by axis, ε is −1.4 + 14i along a, 4.9 + 22i along b and 0.73 + 21i along c. Depending on the polarisation, it reflects 49% along a, 52% along b and 54% along c, a contrast of 4 points by the unrounded values.", "The absorption of a small sphere of it in water has no strong, clear peak between 0.5 and 5 eV, but rises to 63 μm² per μm³ by 5 eV. The sphere's plasmon needs ε₁ near −3.5 and a small ε₂.", "From 2.08 eV to 3.52 eV, ε₁ is negative for one polarisation and positive for another, and that is the widest of several such stretches. But to count as hyperbolic it has to be larger in size than ε₂ in both, and no such range is 0.05 eV wide. Within that stretch it comes nearest at 2.84 eV, where ε is 3.0 + 13i along a, 0.70 + 19i along b and −2.6 + 16i along c."]}, "run_times": {"this_property": ["r²SCAN single point with independent-particle optics (8 atoms, 432 k-points, 93 bands, k·p interpolation between the k-points): 81 s on 4 vCPUs (AMD EPYC)."]}}